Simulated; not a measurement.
{"film": "Al3Ti", "face": "Al₃Ti(110)", "precursor": "TiBr4", "co_reactants": ["Al(N(CH3)2)3", "H2"], "about": "A calculated cycle of thermal atomic layer deposition (ALD), in growth on one face of the film itself, so it says nothing of nucleation on another material. Its values are calculated, and use a measurement only where they say so. The precursor and the process may never have been tried, and volatility wasn't calculated. * marks an adsorbed species, (g) a gas and (s) a solid. Formulas show which atoms are joined, and no multiple bonds.", "caveat": "In rev-vdW-DF2's tests of this slab with Cl, CO and an adatom, a finer k-mesh than the energies' moved an energy of adsorption by up to 0.03 eV (1.9%), a wider cell (where the site was the same) by 0.007 eV (0.5%), and more held layers by 0.07 eV (4.5%), where the percentages are of those energies' mean size.", "series": ["Thermal ALD on Al₃Ti(110) with Al(N(CH3)2)3 and then H2, in which the metal's precursor changes", "Thermal ALD on Al₃Ti(110) from TiBr4, in which the co-reactant changes", "Thermal ALD from TiBr4 and Al(N(CH3)2)3 and then H2, in which the film or its face changes"], "conditions": "TiBr4 at 10 Pa for 2 s, then Al(N(CH3)2)3 at 100 Pa for 10 s, then H2 at 100 Pa for 10 s, each followed by 5 s in vacuum. Single Al(N(CH3)2)3 units are in equilibrium with larger molecules, which are taken to land as such units with no barrier.", "method": {"slab": "The slab was cut from the crystal at rev-vdW-DF2's lattice (a = 3.833, c = 8.610 Å), and is 8.1 Å thick, with its lowest 57% of atoms held and Al outermost. In rev-vdW-DF2 it had the lowest surface energy of 23 endings of 9 low-index faces that aren't polar, each in its smallest cell, at chemical potentials midway between those of the film's equilibria with its two neighbouring solids.", "dft": "Plane-wave PAW DFT in our DFT code. Each adsorbed fragment and each step was calculated alone on a slab about 11 to 14 Å wide. Learned potentials proposed poses and paths, and rev-vdW-DF2 gave the structures and the adsorbates' harmonic vibrations. r²SCAN+rVV10, optB88-vdW and RPBE are single points on those. optB88-vdW is close kin to rev-vdW-DF2, so their agreement shows little. RPBE has no dispersion, and can leave a molecule unbound on those structures, which acts as a false barrier to its landing, so its kinetics means little for bulky precursors.", "network": "The steps were listed by rule: the loss of each ligand, the scissions of small fragments, chosen transfers of H and of ligands, and the ways to volatile products. A step outside that list may be faster. A metal complex or silane that any of our cycles doses is taken only in the pose in which it lands, even where a step makes it on the face. Some have a form that is lower by 0.2 to about 2 eV, so such a step can be far too slow. A larger ligand breaks down only by the one or two routes that a rough search with the learned potential PET-MAD found easiest, and takes H in one order. That choice matters: for one Ru precursor, adding other cycles' carbon fragments cut the growth 7 to 600 times, and the precursor's own deposition thousands of times. The co-reactant by itself runs on all this cycle's steps, which depend on the precursor's ligands, so its own deposit, and whether growth counts as self-limited, can differ greatly between cycles on one face.", "rates": "Harmonic transition-state theory, on the adsorbates' own modes less a saddle's lowest, with those under 50 cm⁻¹ raised to that, and ideal gases with their full entropy. There's no tunnelling, and equivalent paths count once. Diffusion and a molecule's landing in its adsorbed state are assumed to have no barrier. An atom joins or leaves a solid, with no barrier, as a bare adatom. On a flat face a lone one usually lies well above the solid, so the last ligand may leave more easily at a real step or island. A metal atom can also do so with one of the face's O, as at a kink, and in a further run with one halogen. Either can give etching, which may or may not be real. Where DFT's layers of a compound film's own elements, or of Al or Zn, gather into islands, atoms also pass straight between those and the solids, which can speed etching as well as growth, though a step's values are a lone adatom's. Other atoms first have to leave theirs.", "simulation": "Our own mean-field rate equations, with 15 sites a nm² and nothing fitted to measurements, ran from the clean face for up to 100 cycles. Residues can go on building up for thousands, so even a growth that isn't marked as still changing may later fall, or stop. By-products never return, one with a metal, Si or B but no C or H leaves no faster than its vapour pressure in that functional allows (where it isn't also a reactant, and the calculated solids and 100 Pa of O2 can make it up; RPBE's is often many powers of ten above the others', and can give false etching), and the face keeps its structure. In a cycle, residues stay on top and block the face, and a solid that their chemical potentials favour is only noted. The precursor was also run by itself, on the steps that all its cycles on this face share, and once more with its metal's carbides, nitrides, oxides and phosphides free to grow and one atomic layer of the film within reach. Any carbon of its own can also become graphite, with no barrier, in a third such run, and in no other. In those three its own O, and its N except on a nitride, are crowded as its other fragments are. No other solid has a surface of its own, so the model can miss the growth of an oxide that ends a real window. The cycles ended sooner only where they repeated exactly, or were very slow to integrate. Any others are marked as still changing if their deposit varied by over 5% plus 0.005 atoms a nm² in the last 30, unless they swing. A swing's mean can depend on the time steps. The metal and each calculated compound of the film's two elements can grow, with no barrier to nucleation or to mixing, though a bare metal atom reaches a compound only through its pure solid, and one atomic layer of the earlier film can react in each cycle, or in the whole of a reactant's run by itself. Many windows rest on that depth. Bare foreign adatoms that are under 1e-20 a site name no solid, unless the face also holds islands of them, or bare carbon chains.", "crowding": "A fragment's binding weakens as in DFT's layers of it, or of one with the same two or more atoms other than H, and steeply beyond the densest, which a small cell can make too sharp for a large ligand. Any other, and NH3, is raised by the layer's spreading pressure times its van der Waals footprint, and if it's volatile by at most its binding. Any attraction in DFT's layers is left out, unless single atoms gather into islands. A gas with a calculated vapour pressure counts as volatile above 1e-4 Pa, a sharp switch that can itself start or stop the growth. Only this cycle's own layers lend their curves, so another cycle on this face may crowd the same fragment differently. A molecule that may lie on top of the layer takes almost no room, so one that evaporates slowly can pile up past a layer. A metal complex's saddle is raised as its reactants are, and any other by the mean of its two sides. There are no hydrogen bonds between unlike species, so NH3 and H2O are hindered too much. In 5678 of our rev-vdW-DF2 calculations of a fragment or a saddle in a layer of another, made after this rule was chosen, the mean rise was 0.52 eV, and 0.80 eV by this rule, whose mean error was 0.50 eV (77% of the rises' mean size). 40% of those layers were of O, CO, Cl or F, and 75% on pure metals. A full layer can jam, since a step's products need their whole size in it, which can give a false lack of growth. Growth can be very sensitive to those sizes: making one residue 7% smaller cut one cycle's a hundredfold, and giving fragments that differ only in H their own sizes, in place of one, moved some onsets by over 200 K, in several functionals alike. The model also assumes that H crowds only H, that bare metal atoms crowd only each other, that a co-reactant's own O, N, halogen, Si, B, Al or Zn species crowd only each other (but for O beside a halide or oxide precursor), and that all the rest crowd each other. In DFT's layers those groups do crowd each other. The assumption stands in for a real layer's defects and for reactions on top of it, so the groups' amounts can add up to more than a real face holds. One further run has a single group. Where a layer was calculated in two cells, and its lone fragment binds more strongly in the wider one than in the narrower, that gain is left out, as is any smaller repulsion."}, "checks_against_measurements": ["This model missed our pass mark against published processes (70% of each outcome right, and temperatures within 50 K, better than guessing their median and 75% in order). So did an earlier version, whose cases guided its changes. It ran at its own doses, on flat faces, and is fitted to no case, but wasn't built blind to any. Growth counted, self-limited or not, at any temperature that the paper tried, unless one foreign solid stayed favoured. The figures are rev-vdW-DF2's. Its new cases are too few for a pass. Of 6 processes that grew the metal, it grew it in 3, but all of those are just old cases with one more dose. In 6 that grew an oxide or a nitride, it grew no metal, but nothing else either. For 7 precursors, its temperatures of decomposition were a mean 219 K from the published ones (42% of the absolute temperature; +162 K with its sign), or 120 K (23%; +40 K) if their carbon can become graphite, against 85 K for guessing their median. Many of the published ones are only upper bounds, and one is disputed. On the old cases, which are no test of the changes, it grew the metal in 19 of the 24 that did (RPBE in 4, and rev-vdW-DF2 in 2 if every adsorbate crowds every other), and wrongly in 3 of the 11 that didn't. It was off by 78 K (16%; +58 K) in 18 lowest reported temperatures of growth, against 47 K for guessing, and by 267 K (50%; +255 K) in 8 of decomposition, or 126 K (24%; +37 K) with graphite, against 86 K. Temperatures outside 50 to 650 °C count as those ends, and without graphite 9 of the 15 precursors didn't decompose below 650 °C. Most of the processes that grew the metal burn the ligands of Ru, Rh or Ir, and none confirms the model's growth from a chloride, or of a silicide or an aluminide.", "Against the tabulated enthalpies of 26 whole reactions of 12 precursors (halides, carbonyls and RuO₄), for each molecule of precursor, the mean absolute error was 1.57 eV (47% of the mean size) in rev-vdW-DF2, 1.59 (47%) in r²SCAN+rVV10, 1.94 (57%) in optB88-vdW and 1.76 (52%) in RPBE. Every one was too far uphill in every method, so the methods' spread doesn't show this error. VASP repeated three of them in all but RPBE, and was a further 0.05 to 0.36 eV uphill (2% to 13% of the error). In rev-vdW-DF2, 93 differences between them of over 0.3 eV (5.1 on average) were 15% off, and 95% had the right sign. So rev-vdW-DF2 missed our pass mark (0.5 eV and 15%). For 3 that burn two precursors' ligands, the mean absolute error was 5.53 eV (8.9% of the mean size) in rev-vdW-DF2, 4.46 (7.1%) in r²SCAN+rVV10, 5.67 (9.1%) in optB88-vdW and 4.88 (7.8%) in RPBE. So rev-vdW-DF2 missed our pass mark (the same).", "Against 15 barriers of small molecules on Ru, Rh, Ir and NiAl, derived from measurements (three are those of functionals that match molecular beams, one of them RPBE), the mean absolute error was 0.41 eV (46% of the mean size) in rev-vdW-DF2, 0.50 (55%) in r²SCAN+rVV10, 0.35 (39%) in optB88-vdW and 0.16 (18%) in RPBE. On average rev-vdW-DF2 put the 7 from the gas 0.56 eV (77%) too low, the 5 splittings on the surface 0.29 eV (31%) too low and the 3 recombinations 0.28 eV (22%) too high. In rev-vdW-DF2, 29 differences between them of over 0.2 eV (0.87 on average) were 58% off, and 86% had the right sign. So rev-vdW-DF2 missed our pass mark (0.2 eV and 25%, with differences under 50% off and 85% right in sign). RPBE met it. Trends between faces are barely tested. No measured case had a halogen, a precursor or a large ligand, or was on Mo or a silicide.", "Against 9 binding energies of H, O and small molecules on Ru, Rh and Ir, derived from measurements, the mean absolute error was 0.33 eV (29% of the mean size) in rev-vdW-DF2, 0.49 (43%) in r²SCAN+rVV10, 0.33 (29%) in optB88-vdW and 0.29 (25%) in RPBE. In rev-vdW-DF2, all of them were too strong. RPBE's error is mostly that of NH₃ and two alkanes, which it binds too weakly or not at all. In rev-vdW-DF2, 7 differences between them of over 0.2 eV (0.61 on average) were 25% off, and 100% had the right sign. So rev-vdW-DF2 missed our pass mark (0.2 eV and 25%, with differences under 50% off and 85% right in sign). Trends between faces are barely tested. No measured case had a halogen, a precursor or a large ligand, or was on Mo or a compound."], "this_network": {"fragments": 67, "steps": {"with a saddle": 105, "with no saddle on their lowest proposed path": 2, "with an estimated top": 2, "dropped, since a fragment of theirs falls apart by itself": 1}, "layers": 15}, "how_steps_are_given": "Each functional's list is the reaction energy and the barrier (electronic, in eV), and log10 of the rate constant per second at 200, 300 and 400 °C. All are for the bare face, and count from reactants that lie apart, so crowding changes them. A rate is the constant times each reactant's coverage, and a landing's is for one site at its dose's pressure. The bonds and the prefactor are rev-vdW-DF2's, and the prefactor goes with the electronic barrier at 300 °C. The lists of fastest steps rank only scissions, chosen transfers and desorption, and not additions or most other reverse steps, which may be faster.", "cycle": {"simulation": "rev-vdW-DF2's at 400 °C", "outcome": "etching, with solid C favoured; a dose converts or removes nearly all of the main solid within reach, so the amounts may depend on that assumed depth", "route": "A closed route for one unit of film, which doesn't run at any useful rate. It's pieced together from the commonest steps in any of that simulation's cycles, with a preference for taking up a co-reactant and for ordinary by-products. On balance this route takes up no H2.", "net": {"reaction": "13/6 [Al(N(CH3)2)3]2(g) + TiBr4(g) → Al3Ti(s) + 4/3 AlBr3(g) + 13 CH3NCH2(g) + 13/2 H2(g)", "electronic energy, and free energy at 200, 300 and 400 °C with each gas at 1 bar, in eV": {"rev-vdW-DF2": [22.23, 6.58, 3.84, 1.09], "r²SCAN+rVV10": [24.39, 8.75, 6.0, 3.25], "optB88-vdW": [23.18, 7.53, 4.79, 2.04], "RPBE": [16.32, 0.68, -2.07, -4.82]}, "agreement": "The functionals disagree on the sign at 300 °C, where they differ by up to 8.07 eV, or 193% of its mean size.", "by_other_methods": {"about": "Enthalpy at 298 K, partly from measurement. The gases and the solid's free atoms are in each method, in Gaussians, with rev-vdW-DF2's vibrations. The atoms condense by their elements' measured enthalpies of sublimation (CRC Handbook, 2000), and a compound forms from its elements in rev-vdW-DF2. It has no spin–orbit coupling, whose lowering of a heavy atom would put deposition further downhill. No rate or simulation uses it. Against the tabulated enthalpies of 12 reductions of gaseous halides and oxides by H₂, the mean absolute error was 0.46 eV (20% of the mean size) in ωB97M-V, 0.55 (23%) in ωB97M(2) and 0.35 (15%) in CCSD(T). So ωB97M-V missed our pass mark (0.5 eV and 15%). On the 26 reactions by which the slabs' methods were checked, the mean absolute error was 0.72 eV (21% of the mean size) in ωB97M-V, 0.85 (25%) in ωB97M(2) and 0.32 (9.4%) in CCSD(T). On the 3 that burn ligands, the mean absolute error was 1.68 eV (2.7% of the mean size) in ωB97M-V, 1.68 (2.7%) in ωB97M(2) and 0.32 (2.1%) in CCSD(T) (on the 1 that gave a value). No scored case had Rh or Ir.", "enthalpy_at_25_°C_eV": {"ωB97M-V": 20.9, "ωB97M(2)": 21.28}}}, "doses": [{"dose": "TiBr4", "sum": "13/3 Al(s) + TiBr4(g) → Al3Ti(s) + 4/3 AlBr3(g)", "steps": [{"step": "TiBr4(g) → TiBr4*", "rev-vdW-DF2": [-2.3, 0.0, 3.6, 3.6, 3.5], "r²SCAN+rVV10": [-2.47, 0.0, 3.6, 3.6, 3.5], "optB88-vdW": [-2.31, 0.0, 3.6, 3.6, 3.5], "RPBE": [-1.0, 0.0, 3.6, 3.6, 3.5]}, {"step": "Al(s) → Al*", "times": "13/3", "reaction_energy_eV": {"rev-vdW-DF2": 0.03, "r²SCAN+rVV10": 0.07, "optB88-vdW": 0.0, "RPBE": 0.03}}, {"step": "TiBr4* + Al* → TiBr3* + AlBr*", "rev-vdW-DF2": [-0.03, 0.56, 7.3, 8.3, 9.1], "r²SCAN+rVV10": [-0.15, 0.61, 6.8, 7.9, 8.7], "optB88-vdW": [-0.04, 0.54, 7.5, 8.5, 9.2], "RPBE": [-0.26, 0.47, 8.2, 9.1, 9.7], "bonds_at_the_saddle": "Ti–Br 4.51 Å, Br–Al 3.06 Å", "log10_prefactor": 13.2}, {"step": "TiBr3* → TiBr2* + Br*", "note": "Its lowest proposed path had no saddle. Any further barrier is the height of a pose on that path over the lowest one.", "rev-vdW-DF2": [0.2, 0.27, 10.5, 11.1, 11.5], "r²SCAN+rVV10": [0.2, 0.26, 10.6, 11.2, 11.6], "optB88-vdW": [0.2, 0.26, 10.6, 11.2, 11.6], "RPBE": [0.09, 0.21, 11.2, 11.6, 12.0], "log10_prefactor": 13.5}, {"step": "TiBr2* → TiBr* + Br*", "rev-vdW-DF2": [0.6, 0.73, 4.7, 6.1, 7.0], "r²SCAN+rVV10": [0.54, 0.68, 5.3, 6.5, 7.4], "optB88-vdW": [0.59, 0.72, 4.8, 6.1, 7.1], "RPBE": [0.37, 0.55, 6.6, 7.6, 8.3], "bonds_at_the_saddle": "Ti–Br 3.49 Å", "log10_prefactor": 12.5}, {"step": "TiBr* → Ti* + Br*", "rev-vdW-DF2": [0.86, -0.3, 2.0, 3.5], "r²SCAN+rVV10": [0.97, 1.27, -0.9, 1.4, 3.1], "optB88-vdW": [0.87, 1.22, -0.4, 1.9, 3.5], "RPBE": [1.0, 1.31, -1.4, 1.1, 2.8], "bonds_at_the_saddle": "Ti–Br 4.88 Å", "log10_prefactor": 12.6}, {"step": "Al* + Br* → AlBr*", "times": "1/3", "rev-vdW-DF2": [-0.22, 0.39, 8.2, 9.0, 9.5], "r²SCAN+rVV10": [-0.28, 0.47, 7.4, 8.3, 8.9], "optB88-vdW": [-0.22, 0.39, 8.3, 9.0, 9.5], "RPBE": [-0.27, 0.39, 8.2, 9.0, 9.5], "bonds_at_the_saddle": "Al–Br 2.91 Å", "log10_prefactor": 12.4}, {"step": "AlBr* + Br* → AlBr2*", "times": "4/3", "rev-vdW-DF2": [-0.33, 0.0, 12.4, 12.4, 12.4], "r²SCAN+rVV10": [-0.33, 0.02, 12.1, 12.1, 12.2], "optB88-vdW": [-0.32, 0.0, 12.4, 12.4, 12.4], "RPBE": [-0.24, 0.06, 11.7, 11.8, 11.9], "bonds_at_the_saddle": "Al–Br 3.17 Å", "log10_prefactor": 12.4}, {"step": "AlBr2* + Br* → AlBr3*", "times": "4/3", "rev-vdW-DF2": [-0.06, 0.03, 11.8, 11.9, 11.9], "r²SCAN+rVV10": [-0.07, 0.05, 11.7, 11.8, 11.8], "optB88-vdW": [-0.08, 0.03, 11.8, 11.9, 11.9], "RPBE": [0.01, 0.13, 10.8, 11.1, 11.2], "bonds_at_the_saddle": "Al–Br 3.06 Å", "log10_prefactor": 12.2}, {"step": "AlBr3* → AlBr3(g)", "times": "4/3", "rev-vdW-DF2": [2.2, 2.2, -5.9, -2.0, 0.7], "r²SCAN+rVV10": [2.27, 2.27, -6.6, -2.6, 0.2], "optB88-vdW": [2.18, 2.18, -5.7, -1.9, 0.8], "RPBE": [1.28, 1.28, 3.9, 6.1, 7.6], "log10_prefactor": 17.3}, {"step": "Ti* → Ti(s)", "reaction_energy_eV": {"rev-vdW-DF2": -0.8, "r²SCAN+rVV10": -0.58, "optB88-vdW": -0.79, "RPBE": -0.67}}, {"step": "3 Ti(s) + Al* → Ti3Al(s)", "times": "1/3", "reaction_energy_eV": {"rev-vdW-DF2": -1.16, "r²SCAN+rVV10": -1.32, "optB88-vdW": -1.14, "RPBE": -1.13}}, {"step": "1/8 Ti3Al(s) + Al* → 3/8 Al3Ti(s)", "times": "8/3", "reaction_energy_eV": {"rev-vdW-DF2": -0.49, "r²SCAN+rVV10": -0.57, "optB88-vdW": -0.46, "RPBE": -0.47}}]}, {"dose": "Al(N(CH3)2)3", "sum": "13/6 [Al(N(CH3)2)3]2(g) → 13/3 Al(s) + 13 CH3NCH2(g) + 13/2 H2(g)", "steps": [{"step": "[Al(N(CH3)2)3]2(g) → 2 Al(N(CH3)2)3*", "times": "13/6", "rev-vdW-DF2": [-3.46, 0.0, 4.7, 4.6, 4.3], "r²SCAN+rVV10": [-3.59, 0.0, 4.7, 4.6, 4.5], "optB88-vdW": [-3.37, 0.0, 4.7, 4.6, 4.5], "RPBE": [-1.0, 0.0, -0.3, -1.9, -4.0]}, {"step": "Al(N(CH3)2)3* → Al(N(CH3)2)2* + N(CH3)2*", "times": "13/3", "rev-vdW-DF2": [-0.44, 0.67, 6.0, 7.2, 8.1], "r²SCAN+rVV10": [-0.44, 0.78, 4.8, 6.3, 7.3], "optB88-vdW": [-0.38, 0.69, 5.8, 7.1, 8.0], "RPBE": [-0.58, 0.65, 6.3, 7.4, 8.3], "bonds_at_the_saddle": "Al–N 3.37 Å", "log10_prefactor": 13.1}, {"step": "Al(N(CH3)2)2* → Al(N(CH3)2)* + N(CH3)2*", "times": "13/3", "rev-vdW-DF2": [0.6, 1.16, 1.7, 3.9, 5.4], "r²SCAN+rVV10": [0.65, 1.28, 0.4, 2.8, 4.4], "optB88-vdW": [0.63, 1.17, 1.7, 3.8, 5.3], "RPBE": [0.62, 1.12, 2.2, 4.2, 5.7], "bonds_at_the_saddle": "Al–N 3.14 Å", "log10_prefactor": 14.1}, {"step": "Al(N(CH3)2)* → Al* + N(CH3)2*", "times": "13/3", "rev-vdW-DF2": [-0.17, 0.66, 6.7, 7.9, 8.8], "r²SCAN+rVV10": [-0.17, 0.79, 5.4, 6.8, 7.8], "optB88-vdW": [-0.19, 0.63, 7.1, 8.2, 9.0], "RPBE": [-0.2, 0.54, 8.0, 9.0, 9.7], "bonds_at_the_saddle": "Al–N 3.10 Å", "log10_prefactor": 13.7}, {"step": "N(CH3)2* → CH3NCH2* + H*", "times": "13", "rev-vdW-DF2": [0.84, 1.24, 1.4, 3.4, 4.8], "r²SCAN+rVV10": [0.94, 1.33, 0.4, 2.6, 4.1], "optB88-vdW": [0.82, 1.31, 0.6, 2.8, 4.3], "RPBE": [1.16, 1.48, -1.1, 1.3, 3.1], "bonds_at_the_saddle": "C–H 1.60 Å", "log10_prefactor": 14.3}, {"step": "CH3NCH2* → CH3NCH2(g)", "times": "13", "rev-vdW-DF2": [1.36, 1.36, 4.2, 6.6, 8.2], "r²SCAN+rVV10": [1.42, 1.42, 3.6, 6.1, 7.8], "optB88-vdW": [1.43, 1.43, 3.5, 6.0, 7.8], "RPBE": [0.39, 0.39, 13.0, 13.1, 13.1], "log10_prefactor": 18.6}, {"step": "2 H* → H2*", "times": "13/2", "note": "Its top is the highest of several saddles.", "rev-vdW-DF2": [0.25, 0.7, 6.2, 7.6, 8.6], "r²SCAN+rVV10": [0.32, 0.78, 5.4, 7.0, 8.1], "optB88-vdW": [0.21, 0.68, 6.4, 7.8, 8.8], "RPBE": [-0.02, 0.54, 7.9, 9.1, 9.9], "bonds_at_the_saddle": "H–H 0.78 Å", "log10_prefactor": 13.8}, {"step": "H2* → H2(g)", "times": "13/2", "rev-vdW-DF2": [0.05, 0.05, 11.3, 11.2, 11.1], "r²SCAN+rVV10": [0.05, 0.05, 11.3, 11.2, 11.2], "optB88-vdW": [0.06, 0.06, 11.1, 11.1, 11.0], "RPBE": [-0.01, 0.0, 11.9, 11.8, 11.6], "log10_prefactor": 11.7}, {"step": "Al* → Al(s)", "times": "13/3", "reaction_energy_eV": {"rev-vdW-DF2": -0.03, "r²SCAN+rVV10": -0.07, "optB88-vdW": 0.0, "RPBE": -0.03}}]}]}, "competing_reactions": {"fastest_steps_of_each_reactant_and_ligand": {"TiBr4*": [{"step": "TiBr4* → TiBr3* + Br*", "note": "Its lowest proposed path had no saddle. Any further barrier is the height of a pose on that path over the lowest one.", "rev-vdW-DF2": [0.18, 0.28, 10.8, 11.4, 11.9], "r²SCAN+rVV10": [0.13, 0.24, 11.2, 11.8, 12.2], "optB88-vdW": [0.18, 0.27, 10.9, 11.5, 11.9], "RPBE": [0.01, 0.21, 11.6, 12.1, 12.4], "log10_prefactor": 13.9}, {"step": "Al(N(CH3)2)2* + TiBr4* → Al(N(CH3)2)2Br* + TiBr3*", "rev-vdW-DF2": [-0.06, 0.41, 7.8, 8.6, 9.2], "r²SCAN+rVV10": [-0.16, 0.45, 7.4, 8.3, 8.9], "optB88-vdW": [-0.1, 0.38, 8.3, 9.0, 9.5], "RPBE": [-0.03, 0.65, 5.4, 6.6, 7.4], "bonds_at_the_saddle": "Ti–Br 2.73 Å, Al–Br 3.07 Å", "log10_prefactor": 12.3}, {"step": "TiBr4* + Al* → TiBr3* + AlBr*", "values": "as above"}, {"step": "TiBr4* → TiBr4(g)", "rev-vdW-DF2": [2.3, 2.3, -6.4, -2.3, 0.5], "r²SCAN+rVV10": [2.47, 2.47, -8.2, -3.8, -0.7], "optB88-vdW": [2.31, 2.31, -6.5, -2.4, 0.5], "RPBE": [1.0, 1.0, 7.5, 9.1, 10.3], "log10_prefactor": 17.9}], "Al(N(CH3)2)3*": [{"step": "Al(N(CH3)2)3* → Al(N(CH3)2)2* + N(CH3)2*", "values": "as above"}, {"step": "Al(N(CH3)2)3* + TiBr4* → Al(N(CH3)2)3Br* + TiBr3*", "rev-vdW-DF2": [0.47, 1.14, 1.0, 3.1, 4.7], "r²SCAN+rVV10": [0.45, 1.2, 0.3, 2.5, 4.2], "optB88-vdW": [0.37, 1.03, 2.1, 4.1, 5.5], "RPBE": [0.51, 1.17, 0.7, 2.9, 4.4], "bonds_at_the_saddle": "Ti–Br 3.11 Å, Al–Br 2.98 Å", "log10_prefactor": 13.1}, {"step": "Al(N(CH3)2)3* → Al(N(CH3)2)3(g)", "rev-vdW-DF2": [2.68, 2.68, -8.0, -3.2, 0.2], "r²SCAN+rVV10": [2.85, 2.85, -9.8, -4.7, -1.1], "optB88-vdW": [2.7, 2.7, -8.3, -3.4, 0.0], "RPBE": [0.92, 0.92, 10.7, 12.2, 13.1], "log10_prefactor": 20.4}], "H2*": [{"step": "H2* → H2(g)", "values": "as above"}, {"step": "H2* → 2 H*", "note": "Its top is the highest of several saddles.", "rev-vdW-DF2": [-0.25, 0.45, 5.3, 6.2, 6.7], "r²SCAN+rVV10": [-0.32, 0.46, 5.3, 6.2, 6.7], "optB88-vdW": [-0.21, 0.47, 5.2, 6.0, 6.6], "RPBE": [0.02, 0.55, 4.3, 5.3, 6.0], "bonds_at_the_saddle": "H–H 0.78 Å", "log10_prefactor": 10.2}, {"step": "H2* + Br* → HBr* + H*", "note": "Its top is the highest of several saddles.", "rev-vdW-DF2": [1.16, 1.32, -3.4, -1.2, 0.4], "r²SCAN+rVV10": [1.19, 1.37, -3.9, -1.6, 0.0], "optB88-vdW": [1.22, 1.41, -4.4, -2.0, -0.3], "RPBE": [1.23, 1.47, -5.0, -2.4, -0.7], "bonds_at_the_saddle": "H–H 1.39 Å, H–Br 1.54 Å", "log10_prefactor": 10.5}], "N(CH3)2*": [{"step": "N(CH3)2* → CH3NCH2* + H*", "values": "as above"}]}, "the_precursor_alone": {"about": "One dose and purge of the precursor on the clean face at 400 °C, in rev-vdW-DF2's simulation.", "gases_given_off_less_taken_up_per_nm2": {"TiBr3(g)": 52, "TiBr4(g)": -48, "AlBr3(g)": 11, "AlBr(g)": 0.21}, "left_on_each_nm2": {"Br*": 3.3}, "one_of_its_routes": "1/12 Al3Ti(s) + TiBr4(g) → 1/4 AlBr3(g) + 13/12 TiBr3(g)", "steps": [{"step": "TiBr4(g) → TiBr4*", "values": "as above"}, {"step": "TiBr4* → TiBr3* + Br*", "values": "as above"}, {"step": "TiBr3* → TiBr3(g)", "times": "13/12", "rev-vdW-DF2": [2.74, 2.74, -10.7, -5.8, -2.3], "r²SCAN+rVV10": [2.78, 2.78, -11.1, -6.1, -2.6], "optB88-vdW": [2.71, 2.71, -10.3, -5.5, -2.1], "RPBE": [1.61, 1.61, 1.4, 4.2, 6.1], "log10_prefactor": 18.4}, {"step": "1/3 Al3Ti(s) → 1/3 Ti(s) + Al*", "times": "1/4", "reaction_energy_eV": {"rev-vdW-DF2": 0.56, "r²SCAN+rVV10": 0.66, "optB88-vdW": 0.54, "RPBE": 0.55}}, {"step": "Ti(s) → Ti*", "times": "1/12", "reaction_energy_eV": {"rev-vdW-DF2": 0.8, "r²SCAN+rVV10": 0.58, "optB88-vdW": 0.79, "RPBE": 0.67}}, {"step": "Al* + Br* → AlBr*", "times": "1/4", "values": "as above"}, {"step": "AlBr* + Br* → AlBr2*", "times": "1/4", "values": "as above"}, {"step": "AlBr2* + Br* → AlBr3*", "times": "1/4", "values": "as above"}, {"step": "AlBr3* → AlBr3(g)", "times": "1/4", "values": "as above"}, {"step": "Ti* + Br* → TiBr*", "times": "1/12", "rev-vdW-DF2": [-0.86, 8.8, 9.4, 9.9], "r²SCAN+rVV10": [-0.97, 0.3, 9.3, 9.9, 10.2], "optB88-vdW": [-0.87, 0.36, 8.7, 9.4, 9.8], "RPBE": [-1.0, 0.31, 9.2, 9.7, 10.1], "bonds_at_the_saddle": "Ti–Br 4.88 Å", "log10_prefactor": 12.5}, {"step": "TiBr* + Br* → TiBr2*", "times": "1/12", "rev-vdW-DF2": [-0.6, 0.13, 11.1, 11.3, 11.5], "r²SCAN+rVV10": [-0.54, 0.14, 11.0, 11.2, 11.4], "optB88-vdW": [-0.59, 0.12, 11.1, 11.3, 11.5], "RPBE": [-0.37, 0.18, 10.5, 10.8, 11.1], "bonds_at_the_saddle": "Ti–Br 3.49 Å", "log10_prefactor": 12.4}, {"step": "TiBr2* + Br* → TiBr3*", "times": "1/12", "note": "Its lowest proposed path had no saddle. Any further barrier is the height of a pose on that path over the lowest one.", "rev-vdW-DF2": [-0.2, 0.07, 12.3, 12.5, 12.7], "r²SCAN+rVV10": [-0.2, 0.06, 12.5, 12.6, 12.8], "optB88-vdW": [-0.2, 0.06, 12.4, 12.6, 12.7], "RPBE": [-0.09, 0.12, 11.7, 12.1, 12.3], "log10_prefactor": 13.1}]}, "by_thermodynamics": {"about": "Each reactant's most favourable overall reaction by itself or with the film, whatever its rate, among the calculated solids and this network's gases, by rev-vdW-DF2's free energy at 300 °C.", "TiBr4": "none", "Al(N(CH3)2)3": {"reaction": "12 Al3Ti(s) + [Al(N(CH3)2)3]2(g) → 6 AlN(s) + 12 TiC(s) + 32 Al(s) + 18 H2(g)", "electronic energy, and free energy at 200, 300 and 400 °C with each gas at 1 bar, in eV": {"rev-vdW-DF2": [-12.85, -26.69, -28.69, -30.73], "r²SCAN+rVV10": [-12.94, -26.78, -28.79, -30.83], "optB88-vdW": [-14.06, -27.9, -29.91, -31.94], "RPBE": [-6.8, -20.64, -22.64, -24.68]}, "agreement": "The functionals agree on the sign at 300 °C, where they differ by up to 7.27 eV, or 26% of its mean size."}, "H2": "none"}, "decomposition_in_the_gas": {"method": "Single points in Gaussian bases in our DFT code, on PBE0-D3(BJ) structures, for the single steps that a search with the learned potential OrbMol-v2 found likeliest. Saddles have transition-state theory's rates, and bonds that break without one a ceiling, from rejoining at every collision. The rates are for 10 Pa of the vapour in 100 Pa of N2, and are forward ones alone, so less is lost where the products rejoin. Surfaces, chains and routes of several steps aren't counted, and can be far faster. Against 5 measured rates of silanes' and aluminium alkyls' eliminations at high pressure, the rates were off by a mean factor of 18.1 in ωB97M-V, 19.8 in PBE0-D3(BJ) and 86.0 in r²SCAN-D4. As free-energy barriers, in ωB97M-V, 8 differences between them of over 0.2 eV (0.68 on average) were 29% off, and 100% had the right sign. So ωB97M-V missed our pass mark (tenfold, with differences under 50% off and 85% right in sign). No transition metal's rate was checked, nor the slowing at low pressure. These rates aren't in the simulation.", "TiBr4": {"fastest_at_400_°C": "TiBr4 → TiBr3 + Br", "doubts": ["Some of these results are doubtful; see the notes after them."], "log10 of a ceiling on the calculated channels' forward rate per second at 200, 300 and 400 °C": {"ωB97M-V": [-13.8, -9.1, -5.9], "PBE0-D3(BJ)": [-16.9, -11.6, -7.9], "r²SCAN-D4": [-20.5, -14.4, -10.3], "ωB97M(2)": [-18.9, -13.2, -9.3], "CCSD(T)": [-18.2, -12.6, -8.8]}, "notes_on_the_results": {"doubts": ["ωB97M-V's energy of TiBr4 → TiBr3 + Br is 44 kJ/mol below CCSD(T)'s 334 (both electronic), so the main value is unsure."]}}, "Al(N(CH3)2)3": {"fastest_at_400_°C": "Al(N(CH3)2)3 → AlH(N(CH3)2)2 + CH3NCH2", "doubts": ["These are the rates of the route through single Al(N(CH3)2)3 alone, and neither the vapour's rate nor a ceiling on it: at 300 °C it's mostly oligomers, which may decompose far faster by themselves.", "Some of these results are doubtful; see the notes after them."], "log10 of the calculated channels' forward rate per second at 200, 300 and 400 °C": {"ωB97M-V": [-10.5, -5.0, -1.2], "PBE0-D3(BJ)": [-9.6, -4.3, -0.5], "r²SCAN-D4": [-8.3, -3.2, 0.4], "ωB97M(2)": [-10.5, -5.0, -1.2], "CCSD(T)": [-10.8, -5.3, -1.4]}, "notes_on_the_results": {"doubts": ["The splitting of Al2(N(CH3)2)6 isn't counted as decomposition. In ωB97M-V, under 0.1% of the formula units in 10 Pa are single Al(N(CH3)2)3 at 100 °C, and 16.8% at 400 °C. The total lacks their reactions with each other, and the oligomers' own channels."]}}, "H2": {"fastest_at_400_°C": "H2 → 2 H", "log10 of a ceiling on the calculated channels' forward rate per second at 200, 300 and 400 °C": {"ωB97M-V": [-39.8, -31.6, -25.8], "PBE0-D3(BJ)": [-38.0, -30.1, -24.5], "r²SCAN-D4": [-39.4, -31.3, -25.6], "ωB97M(2)": [-39.8, -31.6, -25.8], "CCSD(T)": [-40.2, -31.9, -26.1]}}}}, "simulated_growth": {"about": "Simulated every 25 °C. Growth is the metal's atoms a nm² in the last cycle, and counts from 0.15. It's unlimited, as in chemical vapour deposition, if it's over 30 or if a dose of the precursor by itself still deposits over a quarter as much after 200 to 1,900 s of it, on the shared steps, which lack any traps or routes that this cycle's add. That deposit may then still be changing, by tenfold or more. What one reactant deposits otherwise is named at about that share, and etching is a net loss of the metal. Such rates assume an endless supply of gas. Self-limited growth needn't be saturated, since the cycle may clear the residues that stop a reactant by itself. A window is where growth is self-limited, the metal's share of the deposit is within 9 at.% of the film's, the precursor doesn't go on depositing with its residues, and no foreign solid is named. One is named only if it's favoured at the end of every dose (in unlimited growth, of the precursor's), among the elements and the incomplete set of compounds, nearly all binary, that were calculated. The face also has to hold over one atom a nm² of each of its foreign elements, even if only in whole ligands, so a solid may be favoured within a window too. Of several, the one that gains most for each of its atoms is named, though another may be more stable. All four functionals put every checked deposition from a halide, a carbonyl or RuO4 too far uphill, by about half of its enthalpy's mean size, so a lack of growth, or etching, may be false even where they agree.", "doubt": "TiBr3 leaves as fast as its vapour pressure in the model allows at 200 to 250 °C in r²SCAN+rVV10; 200 to 250 °C in optB88-vdW. That rate is an upper bound, and the pressure can be several powers of ten off, so any etching, onset or end of growth there is unsure. In rev-vdW-DF2 at 375 to 400 °C a dose converts or removes nearly all of the main solid in the one layer within reach, so with a deeper reach it might go on. Near or below the simulated amounts of C* and N*, DFT's layers rebuild the face or react, so their saturation is unsure, and a real face may go on reacting.", "rev-vdW-DF2": {"outcomes": {"50 to 150 °C": "no growth of Al3Ti, with solid TiC favoured", "175 °C": "no growth of Al3Ti, with solid TiN favoured", "200 °C": "no growth of Al3Ti, with solid TiC favoured", "225 to 250 °C": "no growth of Al3Ti, with solid TiN favoured", "275 to 325 °C": "etching, with solid TiN favoured", "350 °C": "etching, with solid TiC favoured", "375 °C": "etching, with solid TiC favoured; a dose converts or removes nearly all of the main solid within reach, so the amounts may depend on that assumed depth", "400 °C": "etching, with solid C favoured; a dose converts or removes nearly all of the main solid within reach, so the amounts may depend on that assumed depth", "425 to 500 °C": "etching; a dose converts or removes nearly all of the main solid within reach, so the amounts may depend on that assumed depth; the co-reactant by itself, from the clean face, goes on depositing its own metal", "525 to 575 °C": "etching, with solid C favoured; a dose converts or removes nearly all of the main solid within reach, so the amounts may depend on that assumed depth; the co-reactant by itself, from the clean face, goes on depositing its own metal", "600 °C": "etching; a dose converts or removes nearly all of the main solid within reach, so the amounts may depend on that assumed depth; the co-reactant by itself, from the clean face, goes on depositing its own metal", "625 to 650 °C": "the cycles deposit an excess of the co-reactant's metal; a dose converts or removes nearly all of the main solid within reach, so the amounts may depend on that assumed depth; the co-reactant by itself, from the clean face, goes on depositing its own metal"}, "°C": [100, 150, 200, 250, 300, 350, 400], "Ti in a cycle": [0, 0.048, 0, -0.085, -0.36, -1.8, -3.8], "Al in a cycle": [0, 0.1, -0.041, -0.25, -1.1, -5.5, -11], "Ti from the precursor alone": [0, 0, 0, "etches all within reach", "etches all within reach", "etches all within reach", "etches all within reach"], "atoms from Al(N(CH3)2)3 alone, in one dose after a long exposure of the clean face": [0, 0, 0, 0.038, 0, 0.0061, 0.11], "still_changing_in_the_last_cycle": "150 °C", "where_the_film_loses_almost_only_Al,_which_can't_last": "200 °C", "earlier_cycles_that_did_grow_where_the_last_doesn't,_if_ten_or_more": {"175 °C": 26, "200 °C": 11}, "at_250_°C_where_the_cycles_give_no_growth": {"left_on_each_nm2": {"N*": 13, "C*": 3.8, "TiBr2*": 0.78, "TiBr3*": 0.68}}}, "r²SCAN+rVV10": {"outcomes": {"50 to 150 °C": "no growth of Al3Ti, with solid TiC favoured", "175 to 225 °C": "no growth of Al3Ti, with solid TiN favoured", "250 to 275 °C": "etching, with solid TiN favoured; the co-reactant by itself, from the clean face, goes on depositing its own metal", "300 to 325 °C": "etching, with solid TiN favoured; a dose converts or removes nearly all of the main solid within reach, so the amounts may depend on that assumed depth", "350 to 450 °C": "etching; a dose converts or removes nearly all of the main solid within reach, so the amounts may depend on that assumed depth", "475 to 650 °C": "etching; a dose converts or removes nearly all of the main solid within reach, so the amounts may depend on that assumed depth; the co-reactant by itself, from the clean face, goes on depositing its own metal"}, "°C": [100, 150, 200, 250, 300, 350, 400], "Ti in a cycle": [0, 0.021, -0.0094, -0.6, -3.8, -3.8, -3.8], "Al in a cycle": [-0.0083, 0, -0.028, -1.8, -11, -11, -11], "Ti from the precursor alone": [0, 0, -0.021, "etches all within reach", "etches all within reach", "etches all within reach", "etches all within reach"], "atoms from Al(N(CH3)2)3 alone, in one dose after a long exposure of the clean face": [0, 0, 0.007, 0.23, 0, 0, 0], "still_changing_in_the_last_cycle": "175 and 325 °C", "where_the_film_loses_almost_only_Al,_which_can't_last": "75 °C", "earlier_cycles_that_did_grow_where_the_last_doesn't,_if_ten_or_more": {"175 °C": 24, "200 °C": 15, "225 °C": 10}, "at_225_°C_where_the_cycles_give_no_growth": {"left_on_each_nm2": {"N*": 13, "TiBr3*": 1.7, "TiBr4*": 0.51, "Br*": 0.34}}}, "optB88-vdW": {"outcomes": {"50 to 275 °C": "no growth of Al3Ti, with solid TiC favoured", "300 to 325 °C": "etching, with solid TiC favoured", "350 °C": "etching, with solid TiC favoured; a dose converts or removes nearly all of the main solid within reach, so the amounts may depend on that assumed depth", "375 °C": "etching, with solid C favoured; a dose converts or removes nearly all of the main solid within reach, so the amounts may depend on that assumed depth", "400 to 525 °C": "etching; a dose converts or removes nearly all of the main solid within reach, so the amounts may depend on that assumed depth", "550 °C": "etching; a dose converts or removes nearly all of the main solid within reach, so the amounts may depend on that assumed depth; the co-reactant by itself, from the clean face, goes on depositing its own metal", "575 to 650 °C": "etching, with solid C favoured; a dose converts or removes nearly all of the main solid within reach, so the amounts may depend on that assumed depth; the co-reactant by itself, from the clean face, goes on depositing its own metal"}, "°C": [100, 150, 200, 250, 300, 350, 400], "Ti in a cycle": [0, 0.029, 0.015, 0.013, -0.55, -3.8, -3.8], "Al in a cycle": [0, 0, 0.026, 0.029, -1.6, -11, -11], "Ti from the precursor alone": [0, 0, 0, "etches all within reach", "etches all within reach", "etches all within reach", "etches all within reach"], "still_changing_in_the_last_cycle": "150 and 250 to 300 °C", "at_275_°C_where_the_cycles_give_no_growth": {"left_on_each_nm2": {"N*": 13, "C*": 12}}}, "RPBE": {"outcomes": {"50 to 125 °C": "no growth of Al3Ti, with solid TiC favoured", "150 °C": "etching, with solid TiC favoured", "175 to 200 °C": "etching", "225 to 350 °C": "etching; a dose converts or removes nearly all of the main solid within reach, so the amounts may depend on that assumed depth", "375 to 450 °C": "etching; a dose converts or removes nearly all of the main solid within reach, so the amounts may depend on that assumed depth; the co-reactant by itself, from the clean face, goes on depositing its own metal", "475 to 650 °C": "the cycles deposit an excess of the co-reactant's metal; a dose converts or removes nearly all of the main solid within reach, so the amounts may depend on that assumed depth; the co-reactant by itself, from the clean face, goes on depositing its own metal"}, "°C": [100, 150, 200, 250, 300, 350, 400], "Ti in a cycle": [-0.0068, -0.17, -1.0, -3.8, -3.8, -3.8, -3.7], "Al in a cycle": [-0.02, -0.49, -3.0, -11, -11, -11, -11], "Ti from the precursor alone": [0, "etches all within reach", "etches all within reach", "etches all within reach", "etches all within reach", "etches all within reach", "etches all within reach"], "atoms from Al(N(CH3)2)3 alone, in one dose after a long exposure of the clean face": [0, 0, 0, 0, 0, 0, 2.0], "at_125_°C_where_the_cycles_give_no_growth": {"left_on_each_nm2": {"N(CH3)2*": 1.8, "Al(N(CH3)2)2*": 0.12}}}, "rev-vdW-DF2, if every adsorbate crowds every other": {"50 to 125 °C": "no growth of Al3Ti", "150 to 250 °C": "no growth of Al3Ti, with solid TiC favoured", "275 to 325 °C": "no growth of Al3Ti, with solid TiN favoured", "350 °C": "etching, with solid TiN favoured", "375 °C": "etching, with solid TiN favoured; a dose converts or removes nearly all of the main solid within reach, so the amounts may depend on that assumed depth", "400 to 425 °C": "etching; a dose converts or removes nearly all of the main solid within reach, so the amounts may depend on that assumed depth", "450 to 475 °C": "etching; a dose converts or removes nearly all of the main solid within reach, so the amounts may depend on that assumed depth; the co-reactant by itself, from the clean face, goes on depositing its own metal", "500 to 525 °C": "the cycles deposit an excess of the co-reactant's metal; the co-reactant by itself, from the clean face, goes on depositing its own metal", "550 to 650 °C": "the cycles deposit an excess of the co-reactant's metal; a dose converts or removes nearly all of the main solid within reach, so the amounts may depend on that assumed depth; the co-reactant by itself, from the clean face, goes on depositing its own metal"}, "rev-vdW-DF2, if a metal atom can join or leave the film with one halogen, as at a kink": {"50 to 125 °C": "no growth of Al3Ti, with solid TiC favoured", "150 to 200 °C": "no growth of Al3Ti, with solid TiN favoured", "225 °C": "no growth of Al3Ti, with solid TiC favoured", "250 °C": "no growth of Al3Ti, with solid TiN favoured", "275 to 300 °C": "etching, with solid TiN favoured", "325 °C": "etching, with solid TiC favoured", "350 to 375 °C": "etching, with solid TiC favoured; a dose converts or removes nearly all of the main solid within reach, so the amounts may depend on that assumed depth", "400 °C": "etching, with solid C favoured; a dose converts or removes nearly all of the main solid within reach, so the amounts may depend on that assumed depth", "425 to 500 °C": "etching; a dose converts or removes nearly all of the main solid within reach, so the amounts may depend on that assumed depth; the co-reactant by itself, from the clean face, goes on depositing its own metal", "525 to 575 °C": "etching, with solid C favoured; a dose converts or removes nearly all of the main solid within reach, so the amounts may depend on that assumed depth; the co-reactant by itself, from the clean face, goes on depositing its own metal", "600 °C": "etching; a dose converts or removes nearly all of the main solid within reach, so the amounts may depend on that assumed depth; the co-reactant by itself, from the clean face, goes on depositing its own metal", "625 to 650 °C": "the cycles deposit an excess of the co-reactant's metal; a dose converts or removes nearly all of the main solid within reach, so the amounts may depend on that assumed depth; the co-reactant by itself, from the clean face, goes on depositing its own metal"}}, "one_simulated_cycle": {"about": "Cycle 100 of rev-vdW-DF2's simulation at 400 °C, on each nm². Only the largest amounts are given.", "doses": [{"dose": "TiBr4", "gases_given_off_less_taken_up": {"TiBr3(g)": 50, "TiBr4(g)": -46, "AlBr3(g)": 11, "AlBr(g)": 0.22}, "left_after_its_purge": {"N*": 13, "Br*": 3.3, "C*": 1.1}, "change_in_solids": {"Al3Ti(s)": -3.8}}, {"dose": "Al(N(CH3)2)3", "gases_given_off_less_taken_up": {"H2(g)": 0.02, "Al(N(CH3)2)3(g)": -0.0076, "Al(N(CH3)2)2Br(g)": 0.0076}, "left_after_its_purge": {"N*": 13, "Br*": 3.3, "C*": 1.1}, "change_in_solids": {}}, {"dose": "H2", "gases_given_off_less_taken_up": {"HBr(g)": 1.8, "H2(g)": -0.93, "HCN(g)": 0.0073, "C2H2(g)": 0.0055}, "left_after_its_purge": {"N*": 13, "Br*": 1.5, "C*": 1.1}, "change_in_solids": {}}]}, "simulated_window_up_to_400_°C": {"rev-vdW-DF2": "none", "r²SCAN+rVV10": "none", "optB88-vdW": "none", "RPBE": "none", "agreement": "No functional has one.", "rev-vdW-DF2, if every adsorbate crowds every other": "none", "rev-vdW-DF2, if a metal atom can join or leave the film with one halogen, as at a kink": "none"}}